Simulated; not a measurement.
{"formula": "Ga3AsS3", "space_group": "Cm", "property": "Raman spectrum", "method": {"name": "harmonic modes at Γ, from force constants, Born charges and Raman tensors by perturbation theory in r²SCAN, with Placzek's formula for a powder's areas at 532 nm and 300 K, off resonance", "program": "The DFT code, with our own scripts for the modes, their symmetries and their areas", "known_error": "In our tests on 40 insulators, half of 110 measured Raman lines were met within 1.4%, and nine in ten within 7%; the line of largest area was the one that is measured strongest in 8 of 10 crystals (whose spectra we took from memory), and no efficiency was set against a measured one."}, "notes": ["Strongest means of largest area. Widths aren't calculated, and a narrow line may stand taller.", "Only a few kinds of bond are examined in naming a mode's motion, so it may also stretch others.", "Stability away from Γ wasn't calculated.", "The remaining notes are on the crystal's structure and ground state.", "The gap in r²SCAN is typically 20 to 30% too narrow, by our tests."], "caution": "Some of these results are doubtful; see the notes after them.", "structure": {"cell": {"a": 12.757, "b": 3.783, "c": 6.638, "beta": 99.28}, "sites": [["Ga", "2a", 0, 0, 0], ["Ga", "2a", 0.2238, 0, 0.7624], ["Ga", "2a", 0.4926, 0, 0.4969], ["As", "2a", 0.418, 0, 0.8096], ["S", "2a", 0.1756, 0, 0.0666], ["S", "2a", 0.6749, 0, 0.5527], ["S", "2a", 0.9311, 0, 0.3077]], "relaxed_in": "r²SCAN", "starting_structure": "a calculated one, made by putting other elements into a structure from the Materials Project or the Crystallography Open Database and relaxing it with the learned potential PET-OMat"}, "values": {"lines_allowed_by_symmetry": 18, "strongest_line_cm-1": 201, "strongest_line_percent_of_area": 30, "strongest_line_efficiency_1e-9_per_cm_per_sr": 900, "total_efficiency_1e-9_per_cm_per_sr": 3100, "lines": [{"frequency_cm-1": 64, "symmetry": "A″", "area_percent_of_strongest": 9, "kinetic_energy_and_motion": "Ga 43%, S 40%, As 17%"}, {"frequency_cm-1": 80, "symmetry": "A′", "area_percent_of_strongest": 8, "kinetic_energy_and_motion": "Ga 57%, S 34%"}, {"frequency_cm-1": 89, "symmetry": "A″", "area_percent_of_strongest": 14, "kinetic_energy_and_motion": "Ga 48%, S 44%"}, {"frequency_cm-1": 97, "symmetry": "A″", "area_percent_of_strongest": 2, "kinetic_energy_and_motion": "Ga 61%, S 37%"}, {"frequency_cm-1": 111, "symmetry": "A′", "area_percent_of_strongest": 30, "kinetic_energy_and_motion": "Ga 71%, S 23%"}, {"frequency_cm-1": 146, "symmetry": "A′", "area_percent_of_strongest": 58, "kinetic_energy_and_motion": "Ga 49%, S 37%"}, {"frequency_cm-1": 201, "symmetry": "A′", "area_percent_of_strongest": 100, "kinetic_energy_and_motion": "Ga 75%, S 24%"}, {"frequency_cm-1": 239, "symmetry": "A′", "area_percent_of_strongest": 20, "kinetic_energy_and_motion": "As 47%, Ga 27%, S 26%"}, {"frequency_cm-1": 262, "symmetry": "A″", "area_percent_of_strongest": 6, "kinetic_energy_and_motion": "S 37%, Ga 36%, As 27%; stretches Ga–S"}, {"frequency_cm-1": 264, "symmetry": "A″", "area_percent_of_strongest": 7, "kinetic_energy_and_motion": "S 42%, Ga 32%, As 27%; stretches Ga–S"}, {"frequency_cm-1": 265, "symmetry": "A′", "area_percent_of_strongest": 20, "kinetic_energy_and_motion": "S 40%, As 32%, Ga 28%"}, {"frequency_cm-1": 271, "symmetry": "A′", "area_percent_of_strongest": 5, "kinetic_energy_and_motion": "Ga 45%, As 43%"}, {"frequency_cm-1": 285, "symmetry": "A′", "area_percent_of_strongest": 10, "kinetic_energy_and_motion": "S 61%, Ga 33%; stretches Ga–S"}, {"frequency_cm-1": 299, "symmetry": "A″", "area_percent_of_strongest": 5, "kinetic_energy_and_motion": "S 76%, Ga 24%; stretches Ga–S"}, {"frequency_cm-1": 320, "symmetry": "A′", "area_percent_of_strongest": 2, "kinetic_energy_and_motion": "S 83%, Ga 17%; stretches Ga–S"}, {"frequency_cm-1": 341, "symmetry": "A′", "area_percent_of_strongest": 4, "kinetic_energy_and_motion": "S 74%, Ga 24%; stretches Ga–S"}, {"frequency_cm-1": 381, "symmetry": "A′", "area_percent_of_strongest": 31, "kinetic_energy_and_motion": "S 61%, Ga 38%; stretches Ga–S"}, {"frequency_cm-1": 394, "symmetry": "A′", "area_percent_of_strongest": 7, "kinetic_energy_and_motion": "S 75%, Ga 25%; stretches Ga–S"}], "optical_modes_by_where_symmetry_allows_them": {"Raman and infrared": "12A′ + 6A″"}, "mean_electronic_permittivity": 6.55}, "ground_state": {"method": "r²SCAN", "program": "dft", "energy_above_hull_meV_per_atom": 22, "magnetic_order": "none"}, "notes_on_the_results": {"notes": ["In the vibration at 201 cm⁻¹, with the largest move of an atom taken as 0.1 Å, the first-order changes of length include −0.02 to +0.02 Å for Ga–S (2.20 to 2.37 Å long, and changing most at 2.35) and −0.10 to −0.03 Å for Ga–As (2.42 to 2.45 Å long, and changing most at 2.45).", "For the three strongest lines, the sites with at least 15% of the kinetic energy are: Ga2 (46%) and Ga1 (18%) in the A′ line at 201 cm⁻¹; S3 (35%) and Ga1 (26%) in the A′ line at 146 cm⁻¹; S1 (56%) and Ga1 (25%) in the A′ line at 381 cm⁻¹. An element's sites are numbered in the structure's order.", "With a least direct gap of only 1.36 eV in r²SCAN, the Raman strengths are rough, and in our test a gap of 1.2 eV gave ZnO the wrong strongest line. They grow fast as a gap narrows, so any error in the gap shows in them, and a laser of 2.33 eV that is near the real gap, or above it, gives other strengths, by resonance.", "Polar modes are given at their transverse frequencies, with only the Raman area that is scattered within about 15 cm⁻¹ of those. Their longitudinal and oblique waves scatter at other frequencies, up to 419 cm⁻¹, and are left out of the lines, the total and the shares."]}, "run_times": {"this_property": ["r²SCAN DFPT Γ-point phonons, permittivity and Born charges with their ground state (7 atoms, 128 k-points, 432-point k-mesh for the density and further k-points of its own for the field's response): 67 s on 16 vCPUs (AMD EPYC).", "r²SCAN DFPT Raman tensors and χ⁽²⁾ with their ground state (7 atoms, 144 k-points, 1,568-point k-mesh for the density and further k-points of its own for the field's response): 6.2 min on 16 vCPUs (AMD EPYC).", "Together these used 2.0 vCPU-hours."]}}